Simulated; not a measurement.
{"formula": "Y3PtAgAuIn3", "space_group": "P-6", "property": "optical response and colour of a metal", "method": {"name": "r²SCAN", "program": "dft", "known_error": "In our tests on 21 metals, its reflectance near 633 nm missed the measured one by 4 percentage points in the median, but by 19 to 28 in copper, TiN and AuAl₂, and in an earlier test by 38 in VN."}, "notes": ["The spectrum is that of independent particles, without local fields or spin–orbit coupling. The free electrons' damping isn't calculated, but taken as 0.1 eV. The transitions between bands are smeared by 0.1 eV, and their lifetimes, which would smooth peaks and dips, are left out.", "A reflectance is a flat surface's at normal incidence, and the colour is that of its mirror reflection in daylight. They and ε are means over polarisations. The film is free-standing and has that mean ε, and the sunlight is AM1.5G. The sphere is far smaller than the wavelength, and a value for a range is a mean over photon energy. The dip is the lowest clear local minimum from 390 to 750 nm, and its place is only rough.", "The lowest plasmon is taken as the first energy at which ε₁ rises through zero with an ε₂ under 2, or under 5 if that zero is sharp. The strongest peak of energy loss can lie far higher. Over 8 eV ε₁ often grazes zero, so the plasmon can be many eV wide, and another zero could have counted. Its energy hasn't been tested against measurement."], "values": {"unscreened_plasma_energy_of_free_electrons_eV": 3.73, "least_unscreened_plasma_energy_over_polarisations_eV": 2.49, "polarisation_of_plasmon_and_onset": "along c", "lowest_plasmon_eV": 12.4, "interband_onset_eV": null, "reflectance_percent": {"450 nm": 46, "550 nm": 54, "633 nm": 59, "650 nm": 59}, "permittivity_at_633_nm": {"ε1": -1.6, "ε2": 23}, "dip_in_reflectance": {"wavelength_nm": 450, "reflectance_percent": 46}, "interband_ε2": {"0.5 eV": 19, "0.75 eV": 14, "1 eV": 35, "1.25 eV": 41, "1.5 eV": 30, "2 eV": 22, "3 eV": 17, "5 eV": 6.1}, "plasmonic_quality_−ε1/ε2_at_633_nm": 0.07, "colour_CIELAB": {"L*": 78, "a*": 4, "b*": 7, "C*": 8}, "sunlight_absorbed_by_an_opaque_piece_percent": 42, "daylight_through_a_10_nm_film_percent": 26, "width_of_hyperbolic_range_eV": 0.15, "absorption_of_a_small_sphere_in_water_um2_per_um3": {"400 to 700 nm": 16, "700 to 1350 nm": 3.8}, "mean_interband_ε2_from_800_to_2500_nm": 28}, "structure": {"cell": {"a": 7.791, "c": 3.843}, "sites": [["Y", "3j", 0.3213, 0.0695, 0], ["Pt", "1b", 0, 0, 0.5], ["Ag", "1c", "1/3", "2/3", 0], ["Au", "1f", "2/3", "1/3", 0.5], ["In", "3k", 0.0692, 0.6661, 0.5]], "relaxed_in": "r²SCAN", "starting_structure": "a calculated one from the Open Quantum Materials Database"}, "ground_state": {"method": "r²SCAN", "program": "dft", "energy_above_hull_meV_per_atom": 0, "magnetic_order": "none"}, "notes_on_the_results": {"notes": ["The free electrons' plasma energy is 3.73 eV (2.5 across c and 5.4 along c). The plasmon is given for light polarised along c, where the crystal conducts best. That polarisation's ε₁ first rises through zero at 0.87 eV, but with an ε₂ of 12 that is too damped to count as a plasmon. The lowest zero that is sharp, or has little loss, is the plasmon at 12.40 eV.", "Up to 8 eV, the mean ε₂ of the transitions between bands has a local peak of 47 at 1.2 eV. For light polarised along c, the ε₂ of the transitions between bands is already over 1 at 0.3 eV, the lowest energy that is looked at, so no onset is given. A clear window, in which it stays under 1 just above the plasmon, is looked for only where the plasmon lies under 5 eV.", "At 633 nm, by axis, ε is 1.0 + 27i across c and −6.8 + 13i along c.", "The absorption of a small sphere of it in water has no strong, clear peak between 0.5 and 5 eV, but rises to 89 μm² per μm³ by 5 eV. The sphere's plasmon needs ε₁ near −3.5 and a small ε₂.", "From 0.66 eV to 0.81 eV the crystal is hyperbolic: ε₁ is negative for one polarisation and positive for another, and in both larger in size than ε₂. The loss matters least at 0.79 eV, where ε is 29 + 21i across c and −15 + 11i along c. Its lower end is set by the positive ε₁, and just beyond it ε is 20 + 20i across c. Its upper end is set by the negative ε₁, and just beyond it ε is −9.5 + 11i along c."]}, "run_times": {"this_property": ["r²SCAN single point with independent-particle optics (9 atoms, 396 k-points, 144 bands, k·p interpolation between the k-points): 2.0 min on 4 vCPUs (AMD EPYC)."]}}